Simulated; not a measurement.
{"formula": "BP", "crystal": "BP", "space_group": "F-43m", "property": "how much a point defect lowers the lattice thermal conductivity", "of": {"defect": "Sn on B's site", "site": "4a (0, 0, 0)", "charge": 1, "unpaired_electrons": 0, "guest's_distance_from_that_site_in_r²SCAN_Å": 0.0, "masses_amu": {"Sn": 118.7, "B": 10.8}, "1e20_per_cm3_as_percent_of_the_atoms": 0.12}, "series": ["Defects on B's site in BP, at a charge of +1, as scatterers of heat", "Sn on B's site in BP, at each charge, as a scatterer of heat", "Sn on B's site in different crystals, at a charge of +1, as a scatterer of heat"], "method": {"programs": "VASP 6.6.1 for the forces, phono3py 4.13 for three-phonon scattering and the Boltzmann equation, FourPhonon 1.3 for four-phonon scattering, and our own scripts for the sum over the three lowest branches, isotope scattering (by Tamura's formula), relaxations, force constants and T-matrix", "steps": ["The defect's spin and starting structure were taken from a separate search of ours in VASP, among several structures. By that search's energies in r²SCAN, set against HSE06's band edges, this is its stable charge for Fermi levels from 0 to 1.91 eV above the valence-band top, in a gap of 1.96 eV.", "It was relaxed in r²SCAN in supercells of 64 and 216 sites, and from r²SCAN's structure in HSE06 and in PBEsol in 64, each at that method's own lattice constants, in a uniform background charge. Since one k-point can distort a defect in the small supercell, r²SCAN relaxed it there with 4 symmetric ones, and the force that one alone then leaves was taken out of the other two methods' relaxations. Its distances and stretching constants are given for the large supercell in r²SCAN, and for the small one in the other two.", "In each of those, force constants were calculated for the guest and its first neighbours, and for any far-moved or spin-bearing atoms and their neighbours, by moves of ±0.02 Å, with symmetry used for equivalent atoms. HSE06 and PBEsol take the change from the small supercell to the large one from r²SCAN. Further out, to about 9 Å, the change in the force constants comes from the defect's strain and the pure crystal's third-order constants.", "Each phonon's rate of scattering is the T-matrix's, which holds to all orders for one defect in an endless crystal (after Mingo and others, 2010). It's averaged over the defect's orientations, multiplied by the concentration, and added to the phonon's other rates. A rate that is given for a frequency is a weighted mean over the phonons within about 12% of it, each scaled to it as the fourth power (or within about 20% and as the square, for the pure crystal's). So near a sharp resonance it can be far from the rate at that very frequency. Mass and bonds interfere, so their separate parts don't add up to the whole. A resonance here is a frequency at which one scattering channel's phase shift rises through an odd multiple of π/2, where that channel scatters as strongly as it can. It may be sharp or very broad, and is counted only if the shift goes on by at least 0.1π before it falls back. The shifts are found with the crystal's spectrum smoothed over about 0.2% of its highest frequency, so a resonance that needs a sharper feature of that spectrum, such as a flat band's edge, isn't counted. In 200 tests on coarser grids of frequencies and wavevectors, 96% gave the same result within 3%. In the others the lowest resonance moved by up to 60%, or was found on only one grid.", "The pure crystal was relaxed in each method, at 0 K and with no thermal expansion. HSE06's was relaxed in r²SCAN with the hybrid's change in the forces and stress added, as found in a supercell of 64 atoms.", "Its harmonic force constants come from moving each atom by ±0.02 Å, in r²SCAN in a supercell of 216 atoms. HSE06's and PBEsol's are those, plus the method's own difference from r²SCAN in 64 atoms. Each supercell has one k-point, away from Γ, and a cutoff of 420 eV. The dipoles' long-range part has VASP's Born charges in PBEsol, and the electronic permittivity in r²SCAN from our DFT code.", "Its third- and fourth-order constants were fitted to the forces in small, randomly shaken supercells, in r²SCAN and in PBEsol. HSE06 has no fit of its own. It takes r²SCAN's, with the third order multiplied by 1.04, the ratio of the two methods' cubic forces in one shaken supercell.", "The conductivity is the lattice's alone, with three-phonon, four-phonon and natural isotope scattering, and is a mean over directions unless one is named. Relaxation times were summed over a mesh of 29,791 wavevectors, except in the three lowest branches, which our own script summed over 6,000 distinct ones that crowd towards Γ. There the three- and four-phonon rates are interpolated, with the three-phonon ones near Γ calculated on meshes two and four times as fine. For longer waves than were calculated, both are taken to fall as the square of the frequency. What the full solution of the Boltzmann equation adds to the relaxation times' result was taken from a mesh of 9,261 wavevectors, and the tunnelling between branches was added."], "known_error": "This method missed our pass mark against measurements at 300 K. For 11 impurities that give few free carriers, r²SCAN's added thermal resistivity is typically off by a factor of 1.6, either way, where the mark was 1.5. The worst three are off by 2.5 to 3, and the conductivity itself typically by 22%. Of 21 pairs of their samples that differ clearly, 15 are in the right order. A twelfth impurity gave no result. It's much worse for dopants that give free carriers. For five in Si, 3C-SiC and GaN, the measured added resistivity is typically four times r²SCAN's, and can be far more, probably because the carriers' own scattering is left out. So these values aren't those of a crystal with that many free carriers. The change in the force constants is cut off beyond the nearest atoms, in every method alike. Against r²SCAN's own forces for a frozen sound wave, on ten dopants, that put the bonds' part of the scattering off by about 10% in the middle of the acoustic band, and by a typical factor of 1.5 (2.7 at worst) at the lowest frequencies tested, either way. Against published calculations of 12 defects, r²SCAN's added resistivity is within 40% for nine. For three shallow dopants it's about two to four times smaller than theirs, which we haven't explained."}, "results": {"r²SCAN": {"mean_conductivity_at_300_K_without_free_carriers_W_per_m_K": {"pure": 452, "1e17 per cm³": 444, "1e18 per cm³": 407, "1e19 per cm³": 298, "1e20 per cm³": 133, "1e21 per cm³": 39.9}, "defects_per_cm3_that_lower_it_by": {"a tenth": 1e+18, "half": 2.7e+19}, "with_1e20_defects_per_cm3": {"fall_at_300_K_percent": 70, "added_thermal_resistivity_at_300_K_m_K_per_kW": 5.3, "conductivity_at_300_K_with_part_of_the_scattering_W_per_m_K": {"the change of mass alone": 134, "the change of the bonds alone": 253}, "other_conductivities_W_per_m_K": {"at 200 K": {"pure": 903, "with_defects": 193}, "at 400 K": {"pure": 297, "with_defects": 106}, "at 600 K": {"pure": 177, "with_defects": 77.8}, "with boundaries that limit free paths to 20 nm, at 300 K": {"pure": 34.1, "with_defects": 26.3}, "with boundaries that limit free paths to 100 nm, at 300 K": {"pure": 105, "with_defects": 56.4}, "with boundaries that limit free paths to 1000 nm, at 300 K": {"pure": 272, "with_defects": 87.3}}, "below_which_half_of_the_heat_is_carried_by_relaxation_times_at_300_K": {"frequency_THz": {"pure": 5.7}, "free_path_nm": {"pure": 540}}, "mean_scattering_rates_of_phonons_at_300_K_per_ns": {"1.5 THz": {"by_the_defects": 0.6, "by_their_mass_alone": 0.51, "by_their_bonds_alone": 0.032, "in_the_pure_crystal": 2.3}, "2 THz": {"by_their_mass_alone": 2.0, "by_their_bonds_alone": 0.1, "in_the_pure_crystal": 4.8}, "3 THz": {"by_their_mass_alone": 20, "by_their_bonds_alone": 0.58, "in_the_pure_crystal": 7.2}, "4 THz": {"by_the_defects": 590, "by_their_mass_alone": 270, "by_their_bonds_alone": 2.2, "in_the_pure_crystal": 6.8}, "6 THz": {"by_the_defects": 63, "by_their_bonds_alone": 33, "in_the_pure_crystal": 15}, "8 THz": {"by_their_mass_alone": 76, "in_the_pure_crystal": 36}}}, "lowest_resonance": {"frequency_THz": 3.7}, "the_guest's_neighbours": [{"to": "4 P", "distance_Å": 2.32, "stretching_constant_eV_per_Å2": 15.6}], "B's_neighbours_in_the_pure_crystal": [{"to": "4 P", "distance_Å": 1.96, "stretching_constant_eV_per_Å2": 9.3}], "principal_stiffnesses_against_moving_that_atom_alone_eV_per_Å2": {"Sn": [23.1, 23.1, 23.1], "B in the pure crystal": [19.9, 19.9, 19.9]}}, "HSE06": {"mean_conductivity_at_300_K_without_free_carriers_W_per_m_K": {"pure": 513, "1e17 per cm³": 505, "1e18 per cm³": 466, "1e19 per cm³": 339, "1e20 per cm³": 147, "1e21 per cm³": 43.7}, "defects_per_cm3_that_lower_it_by": {"a tenth": 1.1e+18, "half": 2.6e+19}, "with_1e20_defects_per_cm3": {"fall_at_300_K_percent": 71, "added_thermal_resistivity_at_300_K_m_K_per_kW": 4.8, "conductivity_at_300_K_with_part_of_the_scattering_W_per_m_K": {"the change of mass alone": 145, "the change of the bonds alone": 276}, "other_conductivities_W_per_m_K": {"at 200 K": {"pure": 1010, "with_defects": 211}, "at 400 K": {"pure": 339, "with_defects": 117}, "at 600 K": {"pure": 202, "with_defects": 87.2}, "with boundaries that limit free paths to 20 nm, at 300 K": {"pure": 35.3, "with_defects": 27.5}, "with boundaries that limit free paths to 100 nm, at 300 K": {"pure": 112, "with_defects": 60.5}, "with boundaries that limit free paths to 1000 nm, at 300 K": {"pure": 305, "with_defects": 95.2}}, "below_which_half_of_the_heat_is_carried_by_relaxation_times_at_300_K": {"frequency_THz": {"pure": 5.9}, "free_path_nm": {"pure": 550}}, "mean_scattering_rates_of_phonons_at_300_K_per_ns": {"1.5 THz": {"by_their_mass_alone": 0.5, "in_the_pure_crystal": 2.2}, "2 THz": {"by_their_mass_alone": 1.9, "in_the_pure_crystal": 4.2}, "3 THz": {"by_their_mass_alone": 19, "in_the_pure_crystal": 6.2}, "4 THz": {"in_the_pure_crystal": 6.6}, "6 THz": {"in_the_pure_crystal": 12}, "8 THz": {"by_their_mass_alone": 77, "in_the_pure_crystal": 32}}}, "lowest_resonance": {"frequency_THz": 3.7}, "the_guest's_neighbours": [{"to": "4 P", "distance_Å": 2.31, "stretching_constant_eV_per_Å2": 16.6}], "B's_neighbours_in_the_pure_crystal": [{"to": "4 P", "distance_Å": 1.96, "stretching_constant_eV_per_Å2": 10.1}], "principal_stiffnesses_against_moving_that_atom_alone_eV_per_Å2": {"Sn": [23.4, 23.4, 23.4], "B in the pure crystal": [21.0, 21.0, 21.0]}}, "PBEsol": {"mean_conductivity_at_300_K_without_free_carriers_W_per_m_K": {"pure": 475, "1e17 per cm³": 468, "1e18 per cm³": 431, "1e19 per cm³": 316, "1e20 per cm³": 139, "1e21 per cm³": 41.6}, "defects_per_cm3_that_lower_it_by": {"a tenth": 1.1e+18, "half": 2.7e+19}, "with_1e20_defects_per_cm3": {"fall_at_300_K_percent": 71, "added_thermal_resistivity_at_300_K_m_K_per_kW": 5.1, "conductivity_at_300_K_with_part_of_the_scattering_W_per_m_K": {"the change of mass alone": 136, "the change of the bonds alone": 257}, "other_conductivities_W_per_m_K": {"at 200 K": {"pure": 938, "with_defects": 201}, "at 400 K": {"pure": 314, "with_defects": 110}, "at 600 K": {"pure": 187, "with_defects": 81.3}, "with boundaries that limit free paths to 20 nm, at 300 K": {"pure": 33.5, "with_defects": 26.1}, "with boundaries that limit free paths to 100 nm, at 300 K": {"pure": 104, "with_defects": 57.1}, "with boundaries that limit free paths to 1000 nm, at 300 K": {"pure": 280, "with_defects": 90.0}}, "below_which_half_of_the_heat_is_carried_by_relaxation_times_at_300_K": {"frequency_THz": {"pure": 5.5}, "free_path_nm": {"pure": 600}}, "mean_scattering_rates_of_phonons_at_300_K_per_ns": {"1.5 THz": {"by_their_mass_alone": 0.57}, "2 THz": {"by_their_mass_alone": 2.2, "in_the_pure_crystal": 4.5}, "3 THz": {"by_their_mass_alone": 25, "in_the_pure_crystal": 5.9}, "4 THz": {"by_their_mass_alone": 360, "in_the_pure_crystal": 6.4}, "6 THz": {"by_their_mass_alone": 97, "in_the_pure_crystal": 13}, "8 THz": {"by_their_mass_alone": 70, "in_the_pure_crystal": 41}}}, "lowest_resonance": {"frequency_THz": 3.5}, "the_guest's_neighbours": [{"to": "4 P", "distance_Å": 2.32, "stretching_constant_eV_per_Å2": 15.4}], "B's_neighbours_in_the_pure_crystal": [{"to": "4 P", "distance_Å": 1.96, "stretching_constant_eV_per_Å2": 9.5}], "principal_stiffnesses_against_moving_that_atom_alone_eV_per_Å2": {"Sn": [21.6, 21.6, 21.6], "B in the pure crystal": [19.6, 19.6, 19.6]}}}, "structure": {"host": {"cell_in_Å": {"r²SCAN": {"a": 4.532}, "HSE06": {"a": 4.516}, "PBEsol": {"a": 4.521}}, "sites_in_r²SCAN": [["B", "4a", 0.0, 0.0, 0.0], ["P", "4c", 0.25, 0.25, 0.25]], "starting_structure": "a measured one from the Crystallography Open Database"}, "the_guest's_place_in_r²SCAN_as_fractions_of_the_cell": [0.0, 0.999, 0.0], "nearby_atoms_in_r²SCAN_in_Å_from_the_guest_with_x_along_a_and_y_in_the_plane_of_a_and_b": [["Sn", 0.0, 0.0, 0.0], ["P", 1.34, 1.34, 1.34], ["P", -1.34, 1.34, -1.34], ["P", 1.34, -1.34, -1.34], ["P", -1.34, -1.34, 1.34], ["B", -2.33, -2.33, 0.0], ["B", 0.0, -2.33, 2.33], ["B", -2.33, 0.0, 2.33], ["B", 2.33, 2.33, 0.0], ["B", -2.33, 0.0, -2.33], ["B", 0.0, 2.33, -2.33], ["B", 2.33, 0.0, 2.33], ["B", 2.33, -2.33, 0.0], ["B", 0.0, -2.33, -2.33], ["B", 2.33, 0.0, -2.33], ["B", -2.33, 2.33, 0.0], ["B", 0.0, 2.33, 2.33]]}, "notes": {"on all the methods": ["These values are for this defect alone, spread at random, with no clusters or precipitates. The higher concentrations may be far more than the crystal can dissolve.", "A charged defect comes with free carriers or with other defects that balance its charge, and their own scattering is left out, as is any heat that carriers conduct. For a shallow dopant, the free carriers can scatter more than the dopant does.", "Spin–orbit coupling is left out.", "In r²SCAN, the added resistivity at 1e20 per cm³ changes by 0.36% without the finest mesh of wavevectors, by relaxation times.", "In the small supercell, one k-point leaves a force of up to 0.17 eV/Å in r²SCAN on the structure that was relaxed with several. So the defect feels its periodic images strongly there, and the other methods' differences from r²SCAN are less sure.", "The pure crystal's own force constants and scattering rates were calculated once beforehand, in 77 core-hours, which the runs below leave out.", "VASP prints its BRMIX warning once in a charged cell's first, rough run, since that starts from neutral atoms' density. That one is harmless."]}, "run_times": ["r²SCAN relaxation in VASP (64 atoms): 190 s on 32 vCPUs (AMD EPYC).", "r²SCAN relaxation in VASP, 2 runs (64 to 216 atoms): 45 to 672 s each on 16 vCPUs (AMD EPYC).", "r²SCAN force constants in VASP, 4 runs (64 to 216 atoms): 388 to 1,248 s each on 16 vCPUs (AMD EPYC, Intel Xeon).", "the change in the force constants, and the supercell's stability, 4 runs: 1 to 3 s each on 4 vCPUs (AMD EPYC).", "the T-matrix, and the Boltzmann equation in phono3py, 3 runs: 271 to 407 s each on 16 vCPUs (AMD EPYC, Intel Xeon).", "the scattering's phase shifts, for any resonances, 3 runs: 116 to 122 s each on 16 vCPUs (AMD EPYC).", "HSE06 relaxation in VASP (64 atoms): 171 s on 16 vCPUs (Intel Xeon).", "HSE06 force constants in VASP (64 atoms): 939 s on 16 vCPUs (AMD EPYC).", "PBEsol relaxation in VASP (64 atoms): 29 s on 16 vCPUs (Intel Xeon).", "PBEsol force constants in VASP (64 atoms): 122 s on 16 vCPUs (AMD EPYC)."]}